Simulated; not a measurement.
{"formula": "Ga8As7N", "space_group": "F-43m", "property": "surface energy and work function", "of": {"face": "(1 1 0)", "terminations": ["Ga, with Ga2As4 at 0.22 Å beneath it as cut", "Ga4As3N, with Ga at 1.73 Å beneath it as cut"]}, "method": {"name": "r²SCAN on a slab", "program": "dft", "known_error": "In our r²SCAN tests, work functions were 0.2 eV too low on average and up to 0.7 (37 faces of 16 crystals), and five elements' mean surface energies within 21% of measurement; compounds' are untested."}, "notes": ["The surface stress is rough: in our test on one face of a metal, it went from 0.8 to 1.9 N/m with the mesh and the thickness.", "The cut breaks 8.1 Ga–As (2.39 to 2.49 Å) and 1.2 Ga–N (2.12 Å) bonds per nm², for the two new faces together.", "The slab's two sides differ, so its energy and stress are their means, and any pair of numbers is in the order of the terminations.", "The slab is bare and stoichiometric. A learned potential (PET-OMat) chose its cut and starting positions, from which r²SCAN relaxed it, with its middle held. A reconstruction may have been missed, and no other thickness was tried."], "caution": "Some of these results are doubtful; see the notes after them.", "values": {"mean_surface_energy_J_per_m2": 0.58, "work_function_eV": null, "mean_tensile_surface_stress_averaged_over_directions_N_per_m": 0.7, "outer_atoms_move_out_from_slab_middle_A": [{"Ga": -0.75}, {"N": -0.55, "Ga": {"least": -0.49, "greatest": -0.27}, "As": {"least": 0.17, "greatest": 0.4}}]}, "structure": {"cell": {"a": 11.057}, "sites": [["Ga", "16e", 0.1259, 0.1259, 0.1259], ["Ga", "16e", 0.6107, 0.6107, 0.6107], ["As", "4a", 0, 0, 0], ["As", "24g", 0.501, 0.25, 0.25], ["N", "4b", 0.5, 0.5, 0.5]], "relaxed_in": "r²SCAN", "starting_structure": "an ordered model of a disordered alloy, made by putting other elements into a structure from the Materials Project or the Crystallography Open Database and relaxing it with the learned potential PET-OMat", "slab": {"atoms": 48, "thickness_A": 11.7, "surface_cell": {"a": 7.82, "b": 11.06, "gamma": 90.0}}}, "ground_state": {"method": "r²SCAN", "program": "dft", "energy_above_hull_meV_per_atom": 135, "magnetic_order": "none"}, "notes_on_the_results": {"notes": ["The crystal has next to no gap, but the slab has one of 0.21 eV, and its Fermi level is taken at the middle of that. So its levels are unreliable, and aren't given as values.", "Relaxing moves Ga atoms by up to 1.1 Å, so the values are of a face that has rearranged, and may no longer end as it was cut.", "The remaining notes are on the crystal's structure and ground state.", "The ground state's bands, in r²SCAN, touch or overlap only slightly, and that functional can close a real gap."]}, "run_times": {"this_property": ["The learned potential PET-OMat, first guess at the structure, which DFT may not use (16 atoms): 12 s on 4 vCPUs (AMD EPYC).", "The learned potential PET-OMat, screening and relaxations of candidate slabs, 3 runs (at most 112 atoms): from 79 s (1 face) to 2.6 min (7 faces) on 16 vCPUs (AMD EPYC), summing to 5.7 min.", "r²SCAN relaxation in a fixed cell, 5 runs (cell with vacuum): from 33 s (32 atoms, 25 k-points, 6 steps) to 3.3 min (64 atoms, 15 k-points, 8 steps) on 16 vCPUs (AMD EPYC), summing to 8.6 min.", "r²SCAN single point, 8 runs: from 26 s (32 atoms, 49 k-points, cell with vacuum) to 2.5 min (32 atoms, 308 k-points) on 16 vCPUs (AMD EPYC), summing to 11 min.", "r²SCAN single point (16 atoms, 539 k-points): 2.8 min on 4 vCPUs (AMD EPYC).", "r²SCAN single point with band energies, 3 runs (cell with vacuum): from 77 s (32 atoms, 49 k-points, bands at 16 k-points) to 1.8 min (32 atoms, 49 k-points, bands at 20 k-points) on 16 vCPUs (AMD EPYC), summing to 5.0 min.", "Together these used 8.3 vCPU-hours.", "These runs were for 5 cuts of its faces together."]}}